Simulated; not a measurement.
{"formula": "LiSmGe", "space_group": "P-62m", "property": "surface energy and work function", "of": {"face": "(0 0 0 1)", "terminations": ["Sm3Ge, with Li3Ge2 at 2.15 Å beneath it as cut", "Li3Ge2, with Sm3Ge at 2.15 Å beneath it as cut"]}, "method": {"name": "r²SCAN on a slab", "program": "our DFT code", "known_error": "In our r²SCAN tests, work functions were 0.2 eV too low on average and up to 0.7 (37 faces of 16 crystals), and five elements' mean surface energies within 21% of measurement; compounds' are untested."}, "notes": ["The surface stress is rough: in our test on one face of a metal, it went from 0.8 to 1.9 N/m with the mesh and the thickness.", "The cut breaks 20.0 Li–Sm (3.31 to 3.39 Å), 13.3 Sm–Ge (3.05 Å) and 6.7 Li–Ge (2.73 Å) bonds per nm², for the two new faces together.", "The slab's two sides differ, so its energy and stress are their means, and any pair of numbers is in the order of the terminations.", "The slab is bare and stoichiometric. A learned potential (PET-OMat) chose its cut and starting positions, from which r²SCAN relaxed it, with its middle held. A reconstruction may have been missed, and no other thickness was tried.", "The remaining notes are on the crystal's structure and ground state.", "Sm is calculated as trivalent, with its 4f electrons held in the core, so their moment and levels are left out. Its PAW file is pslibrary's, regenerated with an added f projector that was set by agreement with VASP."], "caution": "The crystal's structure or ground state is in some doubt; see the notes after the results.", "values": {"mean_surface_energy_J_per_m2": 1.44, "work_function_eV": [3.34, 3.67], "mean_tensile_surface_stress_averaged_over_directions_N_per_m": 0.4, "outer_atoms_move_out_from_slab_middle_A": [{"Sm": -0.05, "Ge": 0.09}, {"Li": 0.11, "Ge": -0.23}]}, "structure": {"cell": {"a": 7.214, "c": 4.303}, "sites": [["Li", "3f", 0.2325, 0, 0], ["Sm", "3g", 0.5806, 0, 0.5], ["Ge", "1b", 0, 0, 0.5], ["Ge", "2c", "1/3", "2/3", 0]], "relaxed_in": "r²SCAN", "starting_structure": "a calculated one from the Materials Project", "slab": {"atoms": 27, "thickness_A": 12.9, "surface_cell": {"a": 7.21, "b": 7.21, "gamma": 120.0}}}, "ground_state": {"method": "r²SCAN", "program": "our DFT code", "energy_above_hull_meV_per_atom": 0, "magnetic_order_without_4f_moments": "none"}, "notes_on_the_results": {"notes": ["The remaining notes are on the crystal's structure and ground state.", "The ground state's bands, in r²SCAN, touch or overlap only slightly, and that functional can close a real gap."]}, "run_times": {"this_property": ["The learned potential PET-OMat, first guess at the structure, which DFT may not use (9 atoms): 6 s on 4 vCPUs (Intel Xeon).", "The learned potential PET-OMat, screening and relaxations of candidate slabs, 3 runs (at most 112 atoms): from 21 s (1 face) to 2.6 min (11 faces) on 16 vCPUs, summing to 3.7 min.", "Our DFT code, r²SCAN relaxation in a fixed cell, 6 runs (cell with vacuum): from 21 s (27 atoms, 25 k-points, 5 steps) to 15 min (72 atoms, 15 k-points, 21 steps) on 16 vCPUs (AMD EPYC), summing to 19 min.", "Our DFT code, r²SCAN single point, 7 runs: from 48 s (27 atoms, 104 k-points, cell with vacuum) to 3.9 min (72 atoms, 28 k-points, cell with vacuum) on 16 vCPUs (AMD EPYC), summing to 11 min.", "Our DFT code, r²SCAN single point, 3 runs (9 atoms): from 28 s (1,024 k-points) to 86 s (1,176 k-points) on 4 vCPUs (AMD EPYC), summing to 3.2 min.", "Our DFT code, r²SCAN single point with band energies, 2 runs (cell with vacuum): 66 s (36 atoms, 49 k-points, bands at 13 k-points) and 6.5 min (72 atoms, 28 k-points, bands at 17 k-points) on 16 vCPUs (AMD EPYC).", "Together these used 11 vCPU-hours.", "These runs were for 6 cuts of its faces together."]}}